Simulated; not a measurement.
{"formula": "CsKNiI4", "space_group": "P2_1/m", "property": "magnetic ground state among collinear orders", "method": {"name": "r²SCAN+U+rVV10 (U = 2.4 eV on Ni)", "program": "dft", "known_error": "On oxides and halides with a U in our tests, it told rightly whether a magnet has a net moment or is an antiferromagnet in 158 of 184, missed measured ordered moments by 0.3 μB on average, and gave an order to 10 of 11 that really have none. Its competing phases and elements may have used any of our builds. Put on one zero, their energies agreed within 0.13 meV per atom in nine of ten, but about one magnetic run in fifty ended in another state."}, "notes": ["The moments are spins alone, and a site's is that within a sphere whose radius is about 0.4 of its atom's shortest bond.", "A label such as I1 counts that element's sites, in the structure's order.", "The values with spin–orbit coupling rest on a further run, with no atom moved and the spins started along c. All the others leave it out.", "In our tests on five chlorides and bromides, the gap in r²SCAN with a U was up to 1.5 eV too narrow.", "With spin–orbit coupling a gap in r²SCAN+U+rVV10 is usually too narrow, so it needn't be nearer the real one than the gap without."], "caution": "Some of these results are doubtful; see the notes after them.", "values": {"magnetic_order": "antiferromagnetic", "kind_of_order_is_decided_in_this_method": true, "net_moment_μB_per_formula_unit": 0.0, "site_moments_μB": {"Ni": [1.57, -1.57], "I1": [0.04, -0.04], "I2": [0.04, -0.04], "I3": [0.05, -0.05]}, "with_spin_orbit": {"sizes_of_spin_moments_μB": {"Ni": 1.56}}, "without_it_on_the_same_k_points": {"sizes_of_spin_moments_μB": {"Ni": 1.57}}, "list_of_orders": [{"order": "the ground state's order (spins opposed in half of the Ni–Ni pairs at 6.20 Å, all at 7.11 Å and half at 7.31 Å)", "energy_meV_per_magnetic_atom": -6.4}, {"order": "spins opposed in half of the Ni–Ni pairs at 6.20 Å, none at 7.11 Å and half at 7.31 Å", "energy_meV_per_magnetic_atom": -6.4}, {"order": "spins opposed in none of the Ni–Ni pairs at 6.20 Å, all at 7.11 Å and all at 7.31 Å", "energy_meV_per_magnetic_atom": -0.1}, {"order": "spins opposed in none of the Ni–Ni pairs at 6.20 Å, all at 7.11 Å and half at 7.31 Å", "energy_meV_per_magnetic_atom": -0.1}, {"order": "spins opposed in all of the Ni–Ni pairs at 6.20 Å, all at 7.11 Å and half at 7.31 Å", "energy_meV_per_magnetic_atom": 0.0}, {"order": "parallel spins", "energy_meV_per_magnetic_atom": 0}]}, "structure": {"cell": {"a": 7.11, "b": 8.001, "c": 10.509, "beta": 105.25}, "sites": [["Cs", "2e", 0.1998, 0.25, 0.4223], ["K", "2e", 0.654, 0.25, 0.9579], ["Ni", "2e", 0.0992, 0.25, 0.8019], ["I", "2e", 0.1706, 0.25, 0.0559], ["I", "2e", 0.7618, 0.25, 0.6339], ["I", "4f", 0.2871, -0.0053, 0.7476]], "relaxed_in": "r²SCAN+U+rVV10 (U = 2.4 eV on Ni)", "starting_structure": "a calculated one from the Alexandria database"}, "ground_state": {"method": "r²SCAN+U+rVV10", "program": "dft", "energy_above_hull_meV_per_atom": 30}, "notes_on_the_results": {"notes": ["By their coarse meshes of k-points, the list's energies can be several meV off.", "Spins are opposed in half of the Ni–Ni pairs at 6.20 Å and in all at 7.11 Å. The spins form (1 1 −2) layers 2.1 Å apart, two up and two down. With its spins parallel, the net moment is 2.00 μB per formula unit, which counts the spin outside the spheres too.", "This is the lowest state found from 11 collinear starts. The list's distances and energies, per Ni, are from rougher runs with fewer k-points, on the structure relaxed from parallel spins. With the two compared states relaxed and with the full k-points, this state lies 6.5 meV per Ni below parallel spins. The list leaves out further states, from −0.1 up.", "The electrons with a U may settle in several states, and this is the lowest that a search found in this cell.", "The ground state's band edges weren't searched for again with spin–orbit coupling, so its gap with that may be too wide."]}}